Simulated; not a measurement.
{"formula": "BaAl4O7", "space_group": "Pnma", "property": "vacancy", "of": {"defect": "Al vacancy", "charge": 0}, "method": {"name": "r²SCAN supercell, relaxed in a fixed cell", "program": "dft", "known_error": "In 25 pure metals the vacancy's energy was 0.3 eV from the measured one on average and up to 1.1 eV off, and five vacancies other than O's in compounds with a gap were 0.2 to 1.1 eV too low; no alloy or metallic compound was checked, and of magnetic compounds only two oxides, whose O vacancies were 0.3 and 0.9 eV too high."}, "notes": ["Only the neutral defect was calculated, though in a crystal with a gap a charged one may cost less.", "An element's sites are numbered in the order in which the structure lists them.", "The remaining notes are on the crystal's structure and ground state.", "The gap in r²SCAN is typically 20 to 30% too narrow, by our tests."], "caution": "The crystal's structure or ground state is in some doubt; see the notes after the results.", "values": {"formation_energy_with_its_atom_put_in_its_element_eV": null, "element_as": null, "change_of_net_moment_muB": null}, "structure": {"cell": {"a": 10.264, "b": 12.891, "c": 4.898}, "sites": [["Ba", "4c", 0.1664, 0.25, 0.2266], ["Al", "8d", 0.0922, 0.6319, 0.2937], ["Al", "8d", 0.1569, 0.0016, 0.7997], ["O", "4c", 0.3384, 0.25, 0.7082], ["O", "8d", 0.0693, 0.1162, 0.8024], ["O", "8d", 0.1097, 0.6134, 0.6454], ["O", "8d", 0.1899, 0.5312, 0.1453]], "relaxed_in": "r²SCAN", "starting_structure": "a calculated one from the Materials Project"}, "ground_state": {"method": "r²SCAN", "program": "dft", "energy_above_hull_meV_per_atom": 40, "magnetic_order": "none"}, "notes_on_the_results": {"notes": ["Its energy isn't settled. Of the 60 atoms over 5.0 Å away, it moves 1 by more than the 0.5 Å that is allowed. The largest such move is O's 0.50 Å, so the supercell may be too small for it, or the crystal unstable. In a supercell of 96 atoms that repeats every 9.8 Å, the calculation gave 11.74 eV for the vacancy on Al2, against fcc Al (space group Fm-3m). The cell's net moment changed by 1.00 μB. A lone vacancy's energy in this crystal may be very different, so nothing here counts as a value. A learned potential (PET-OMat) gave DFT its first guess. Eight further starting structures for DFT had a new bond between two of the vacancy's anions. Those gave no clearly lower form.", "The remaining notes are on the crystal's structure and ground state.", "The crystal's relaxation began in space group Pmc2_1 with 48 atoms in the primitive cell, and ended within 0.03 Å of the higher symmetry of space group Pnma.", "Another structure of this formula, one built by analogy with a form of SrAl₄O₇, in space group C2/c, lies 24 meV per atom below the crystal."]}, "run_times": {"this_property": ["The learned potential PET-OMat, relaxations of a supercell with a vacancy (95 atoms, 2 defect positions): 2.5 min on 16 vCPUs (AMD EPYC).", "r²SCAN relaxation in a fixed cell, 25 runs (4 k-points): from 28 s (96 atoms, 8 steps) to 2.5 min (95 atoms, spin-polarised, 21 steps) on 16 vCPUs (AMD EPYC), summing to 28 min.", "r²SCAN single point, 25 runs: from 18 s (48 atoms, 54 k-points) to 3.1 min (95 atoms, 3×3×3 k-mesh, spin-polarised) on 16 vCPUs, summing to 19 min.", "r²SCAN single point (48 atoms, 8 k-points): 18 s on 4 vCPUs (AMD EPYC).", "Together these used 13 vCPU-hours.", "Its runs, timed or not, include those on the perfect crystal, but not any shared ones behind its element's energy."]}}